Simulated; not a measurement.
{"formula": "Ca2MgSi2O7", "space_group": "P-42_1m", "property": "the elastic constants, and the bulk, shear and Young's moduli", "method": {"name": "small strains, starting from the crystal as relaxed in r²SCAN+rVV10", "program": "our DFT code", "run_in": "r²SCAN+rVV10", "as_run": ["Our DFT code strained the relaxed crystal, in r²SCAN+rVV10."], "in_general": "The cell is strained slightly along each independent direction, its atoms are relaxed, and the elastic constants are read from the stresses, in the ground state's own method and magnetic order. The moduli are Hill's means for a dense polycrystal at 0 K. They say how a perfect crystal gives at first, and nothing of when it yields or breaks. Our DFT code, VASP or ABINIT gives the forces and stresses, and our own scripts fit the constants to them. Outside our DFT code they also relax the atoms, and they correct VASP's stress for its cutoff."}, "notes": ["Our DFT code strained the relaxed crystal, in r²SCAN+rVV10."], "structure": {"cell": {"a": 7.796, "c": 4.963}, "sites": [["Ca", "4e", 0.1675, 0.6675, 0.4954], ["Mg", "2a", 0, 0, 0], ["Si", "4e", 0.3589, 0.8589, 0.069], ["O", "2c", 0, 0.5, 0.8137], ["O", "4e", 0.3583, 0.8583, 0.7465], ["O", "8f", 0.0818, 0.1843, 0.7799]], "relaxed_in": "r²SCAN+rVV10", "starting_structure": "a calculated one from the Materials Project"}, "values": {"bulk_modulus_in_GPa": 100, "shear_modulus_in_GPa": 43, "Young's_modulus_in_GPa": 112}, "notes_on_the_results": {"notes": ["Elastic constants in GPa (atoms relaxed under strains of about 1%, x along a and y in the plane of a and b): C₁₁ = 163, C₁₂ = 89.3, C₁₃ = 57.4, C₃₃ = 169, C₄₄ = 31.6, C₆₆ = 63.6.", "A polycrystal, by Hill's mean: bulk modulus 100 GPa, shear modulus 42.7 GPa, Young's modulus 112 GPa, Poisson's ratio 0.31."]}, "run_times": {"this_calculation": ["Our DFT code, r²SCAN+rVV10 relaxation in a fixed cell for the elastic constants, 5 runs (24 atoms, 72 k-points): from 15 s (2 steps) to 88 s (7 steps) on 16 vCPUs, summing to 5.0 min."]}}